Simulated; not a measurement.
{"formula": "Rb2(NH3)2C2", "space_group": "C2/m", "property": "band gap under pressure", "method": {"name": "r²SCAN, from cells of slightly less and more volume with the shape and atoms relaxed, at 0 K", "program": "dft", "known_error": "In our tests of r²SCAN on nine mostly stiff crystals without moments, the gap's dE/d ln V was on average 1.0 eV from the measured one and its dE/dP 7 meV per GPa, though a soft crystal's error per GPa can be many times that."}, "notes": ["The remaining notes are on the crystal's structure and ground state.", "The gap in r²SCAN is typically 20 to 30% too narrow, by our tests."], "structure": {"cell": {"a": 10.759, "b": 4.92, "c": 11.516, "beta": 99.59}, "sites": [["Rb", "4i", 0.0801, 0, 0.3386], ["Rb", "4i", 0.3107, 0, 0.8998], ["C", "4i", 0.0076, 0, 0.947], ["C", "4i", 0.4507, 0, 0.4621], ["N", "4i", 0.2351, 0, 0.6258], ["N", "4i", 0.3749, 0, 0.1761], ["H", "4i", 0.2993, 0, 0.5688], ["H", "4i", 0.3919, 0, 0.2666], ["H", "8j", 0.0808, 0.3329, 0.8521], ["H", "8j", 0.1786, 0.1674, 0.6033]], "relaxed_in": "r²SCAN", "starting_structure": "a calculated one from the Materials Cloud three-dimensional crystals database, as copied in the data set Massive Atomic Diversity"}, "values": {"gap_slope_with_pressure_meV_per_GPa": 79.0, "gap_slope_with_log_volume_eV": -1.3, "least_direct_gap_slope_with_log_volume_eV": -1.27, "hydrostatic_bulk_modulus_GPa": 16.4}, "ground_state": {"method": "r²SCAN", "program": "dft", "energy_above_hull_meV_per_atom": 188, "band_gap_eV": 4.26, "magnetic_order": "none"}, "notes_on_the_results": {"notes": ["With 2% less and more volume (steps of 0.02 in ln V), and the shape and atoms relaxed, the pressure changes by +0.36 and −0.30 GPa, which is a bulk modulus of 16.4 GPa. Each 1% of volume changes a by 0.97%, b by −0.16% and c by 0.29%, and the angles too.", "The r²SCAN gap changes by +24 meV when squeezed and by −27 meV when stretched, so dE/d ln V is −1.30 eV and dE/dP is 79.0 meV per GPa.", "The least direct gap changes by +24 meV when squeezed and by −27 meV when stretched, so its dE/d ln V is −1.27 eV and its dE/dP is 77.5 meV per GPa."]}, "run_times": {"this_property": ["r²SCAN relaxation in a fixed cell, 9 runs (24 atoms, 144 k-points): from 8 s (1 step) to 19 s (6 steps) on 16 vCPUs (AMD EPYC), summing to 2.0 min.", "r²SCAN single point with band energies, 3 runs (24 atoms, bands at 51 k-points): from 7 s to 9 s (both of those: 36 k-points) on 16 vCPUs (AMD EPYC), summing to 23 s.", "Together these used 38 vCPU-minutes."]}}